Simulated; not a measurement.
{"formula": "Y2IrPt3Al4", "space_group": "P-4m2", "property": "orbital make-up of the electronic states", "method": {"name": "r²SCAN, with Löwdin's projections of the states", "program": "our DFT code", "known_error": "In our tests on 61 crystals, our DFT code and VASP agreed within 0.05 eV on a centre and 1 point on a share nine times in ten, but another choice of orbitals often changes a share by 10 to 60% of itself, and typically moves a centre by 0.1 eV, or by 0.3 for an early metal's d and 0.7 for a metal's p."}, "notes": ["Our DFT code projects the states on free atoms' orbitals, made orthogonal by Löwdin's method, and our own script averages over energy, so counts and shares are approximate.", "A shell's centre is the mean energy of the middle 80% of its filled states, over all its element's atoms, and its marks are the means around their 10% and 90% points. Its count includes its share of the bonds, so a formally empty shell has one too.", "Energies are from the Fermi level, and states are counted down to −12 eV, or −17 for Y 4d and Al 3p. A shell may have gaps between its marks, so its centre is a mean and needn't be a level. Weight in a distant band can pull a mark far out, and the centre too.", "Densities of states are of both spins, and are converged to about 5%, except beside narrow peaks and in dips. Those at the Fermi level are averaged over about 0.1 eV, so beside a steep edge they take in its tail.", "The rest of the states lies in shells that aren't named, such as most elements' outer s, or in no orbital, as between the atoms. Most metals' empty p shells aren't projected on, so their neighbours' counts and shares take in part of that weight.", "The d shell of Y is wide enough to take in part of the neighbours' states, so its weight in the filled states and at the Fermi level can be too high.", "These states are calculated without spin–orbit coupling, which would split Ir 5d and Pt 5d."], "values": {"filled_shells": {"Y 4d": {"electrons_per_atom": 1.9, "centre_eV": -2.7, "lower_mark_eV": -6.4, "upper_mark_eV": -0.2}, "Ir 5d": {"electrons_per_atom": 8.2, "centre_eV": -2.95, "lower_mark_eV": -5.3, "upper_mark_eV": -1.6}, "Pt 5d": {"electrons_per_atom": 9.0, "centre_eV": -4.08, "lower_mark_eV": -5.5, "upper_mark_eV": -2.5}, "Al 3p": {"electrons_per_atom": 2.2, "centre_eV": -3.55, "lower_mark_eV": -7.0, "upper_mark_eV": -0.5}}, "states_at_the_fermi_level_per_eV_per_atom": 0.63, "mean_states_per_eV_per_atom_in_ranges_from_the_fermi_level": {"−1.5 to 0 eV": 0.43, "−0.3 to 0 eV": 0.54, "0 to 0.3 eV": 0.51, "0 to 1.5 eV": 0.45}, "shares_at_the_fermi_level_percent": {"Al 3p": 37, "Y 4d": 32, "Pt 5d": 13, "Ir 5d": 5, "the rest": 13}, "states_at_the_fermi_level_per_eV_per_atom_of_its_element": {"Y 4d": 1.02, "Ir 5d": 0.3, "Pt 5d": 0.27, "Al 3p": 0.59}}, "structure": {"cell": {"a": 4.186, "c": 10.324}, "sites": [["Y", "2g", 0, 0.5, 0.2436], ["Ir", "1a", 0, 0, 0], ["Pt", "1b", 0.5, 0.5, 0], ["Pt", "2g", 0, 0.5, 0.6359], ["Al", "1c", 0.5, 0.5, 0.5], ["Al", "1d", 0, 0, 0.5], ["Al", "2g", 0, 0.5, 0.8729]], "relaxed_in": "r²SCAN", "starting_structure": "a calculated one from the Alexandria database"}, "ground_state": {"method": "r²SCAN", "program": "our DFT code", "energy_above_hull_meV_per_atom": 15, "magnetic_order": "none"}, "notes_on_the_results": {"notes": ["Within 1.5 eV of the Fermi level the density of states, per eV and atom and averaged over about 0.1 eV, is highest (0.63) at the Fermi level. Within 1.5 eV of the Fermi level it is lowest (0.31) at −1.40 eV."]}, "run_times": {"this_property": ["Our DFT code, r²SCAN single point with density of states (10 atoms, 324 k-points, 1,792-point k-mesh for the density of states): 24 s on 16 vCPUs (AMD EPYC)."]}}